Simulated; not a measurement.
{"material": "Pm-3m HoRh(110) on I4/mmm In(101)", "family": "joints between two conductors", "design": {"substrate": "In", "film": "HoRh", "fit": 1}, "method": "One abrupt interface between two stoichiometric slabs in vacuum, at 0 K, with the film strained to the substrate. Indices are on the axes of each space group's standard setting. Each crystal was relaxed beforehand in r²SCAN+rVV10 in VASP. The learned potential PET-MAD ranked its faces and endings, and with D3 chose the arrangement, and but for magnetic metals and some other magnets set the film's thinning and inner displacements and each slab's far face, which DFT holds as they are. r²SCAN+rVV10 in our DFT code (PAW, 480 eV, dipole correction) relaxed up to 6 Å on each side of the interface, and the same atoms of each slab alone, for up to three pairs of endings. The values are those of the pair with the highest work of separation less the cost of its two cuts, which is the potential's less what the bare slabs gain in DFT.", "check_against_measurements": {"summary": "The works were compared with published values for 30 pairs. The 6 pairs of solid elements, whose values rest on estimated surface energies, were 0.27 J/m² off (root mean square), but the 24 of a metal on a carbide, nitride or boride, mostly measured as liquid drops and then raised by 28% (the median by which the solid metals' calculated surface energies exceed their liquids' measured surface tensions), were 1.3 J/m² too high on average, and their differences hardly beat predicting none (1.15 against 1.26 J/m²). The work functions of 41 faces, nearly all of elements, were 0.31 eV off, and 0.11 eV too low on average. Works between other compounds, and the distance, are unchecked. About a fifth of the library was added after this comparison: most of its magnets, ordered alloys and semimetals, every crystal of over 24 atoms, and those with Pr, Nd or a noble gas.", "properties": {"work of separation": {"bar": "missed, with an error in a change of 1.18 J/m², against a bar of 0.45 and 1.44 for predicting no change", "least_change_taken_as_resolved": "1.45 J/m²"}, "contact potential": {"bar": "missed, with an error in a change of 0.41 eV, against a bar of 0.30 and 0.82 for predicting no change", "least_change_taken_as_resolved": "0.45 eV"}}}, "warnings": ["The 4f electrons of Ho are held in the core, as for a trivalent atom, by pslibrary's PAW files with an added f projector that was set by agreement with VASP.", "Nothing tests how far the two crystals would react in time, or whether this interface could be grown. Other faces, endings or oxygen contents can give very different values."], "caution": "Some of these results are doubtful; see the notes after them.", "substrate": {"formula": "In", "space_group": "I4/mmm", "face": "(101)", "cells_in_the_ending": 1, "outer_planes_before_relaxing": "In, In at 2.7 Å", "bare_work_function_eV": 3.97}, "film": {"formula": "HoRh", "space_group": "Pm-3m", "face": "(110)", "cells_in_the_ending": 1, "outer_planes_before_relaxing": "HoRh, HoRh at 2.4 Å", "on_the_relaxed_bare_face": "each element's outermost atom lies at a depth of 0.0 Å for Ho and 0.3 Å for Rh", "note": "The lattice lengths are the unstrained crystal's, and the bare levels the strained film's.", "bare_work_function_eV": 3.75}, "fit": "6 cells of HoRh(110) on 10 of In(101), with [1-11] along [10-1], in 95.3 Å² and 110 atoms; the film is strained by +0.0% and −1.4% in the plane and +0.9% along its normal", "values": {"work_of_separation_J_per_m2": 1.99, "shortest_distance_across_A": 2.64, "contact_potential_eV": -0.22}, "standard_errors": {}, "definitions": {"work_of_separation_J_per_m2": "The energy to part the interface into two relaxed slabs, with the film still strained.", "shortest_distance_across_A": "The shortest distance between an atom of the substrate and one of the film.", "contact_potential_eV": "The film's work function less the substrate's, on the bare faces that join."}, "search": ["the learned potential PET-MAD, with D3's dispersion, relaxed 32 placings, and has a work of separation of 2.05 J/m² for this one", "HoRh ends, before relaxing and in one cell of its face, in HoRh, HoRh at 2.4 Å", "the potential has no spin, and was given Y in place of Ho"], "other_endings": [], "bonding": "shortest distance across 2.64 Å (Rh–In, the film's atom first); contacts within 1.17 times their covalent radii and 0.7 Å of both atoms' shortest: Rh–In 12.6 per nm² at 2.64–3.20 Å, Ho–In 17.8 per nm² at 3.13–3.49 Å", "structure": {"cell_A": [[0.0, 5.764, 0.0], [-16.535, 0.0, 0.0], [0.0, 0.0, 38.4]], "symbols": "In In In In In In In In In In In In In In In In In In In In In In In In In In In In In In In In In In In In In In In In In In In In In In In In In In Ho Rh Ho Rh Ho Rh Ho Rh Ho Rh Ho Rh Ho Rh Ho Rh Ho Rh Ho Rh Ho Rh Ho Rh Ho Rh Ho Rh Ho Rh Ho Rh Ho Rh Ho Rh Ho Rh Ho Rh Ho Rh Ho Rh Ho Rh Ho Rh Ho Rh Ho Rh Ho Rh Ho Rh Ho Rh Ho Rh", "substrate_atoms": 50, "positions_from_the_learned_potential_A": [[-13.23, 3.93, 7.68], [-11.57, 2.95, 10.38], [-11.57, 4.85, 13.01], [-13.25, 4.03, 15.62], [-15.13, 3.23, 18.15], [-11.57, 1.05, 7.68], [-9.92, 0.06, 10.38], [-9.92, 1.97, 13.01], [-11.75, 1.06, 15.73], [-13.58, 0.2, 18.53], [-9.92, 3.93, 7.68], [-8.27, 2.95, 10.38], [-8.27, 4.85, 13.01], [-9.8, 3.85, 15.6], [-12.01, 2.98, 18.21], [-8.27, 1.05, 7.68], [-6.61, 0.06, 10.38], [-6.61, 1.97, 13.01], [-8.39, 1.04, 15.74], [-10.11, 5.53, 18.11], [-6.61, 3.93, 7.68], [-4.96, 2.95, 10.38], [-4.96, 4.85, 13.01], [-6.73, 3.88, 16.98], [-9.1, 2.71, 18.65], [-4.96, 1.05, 7.68], [-3.31, 0.06, 10.38], [-3.31, 1.97, 13.01], [-5.38, 0.72, 15.56], [-6.8, 0.82, 18.69], [-3.31, 3.93, 7.68], [-1.65, 2.95, 10.38], [-1.65, 4.85, 13.01], [-3.35, 4.06, 15.66], [-4.1, 2.04, 17.85], [-1.65, 1.05, 7.68], [-16.53, 0.06, 10.38], [-0.0, 1.97, 13.01], [-1.86, 1.16, 15.62], [-4.14, 4.96, 18.72], [-0.0, 3.93, 7.68], [-14.88, 2.95, 10.38], [-14.88, 4.85, 13.01], [-0.12, 3.99, 15.64], [-1.53, 3.46, 18.63], [-14.88, 1.05, 7.68], [-13.23, 0.06, 10.38], [-13.23, 1.97, 13.01], [-14.98, 1.07, 15.72], [-0.38, 0.61, 18.16], [-10.92, 1.06, 30.72], [-10.92, 3.93, 30.44], [-9.54, 2.97, 28.21], [-12.3, 2.01, 28.29], [-10.92, 1.05, 25.78], [-10.92, 3.93, 25.78], [-9.56, 2.95, 23.33], [-12.3, 1.99, 23.33], [-10.97, 1.03, 20.84], [-10.91, 3.91, 20.77], [-13.68, 2.98, 30.72], [-13.68, 0.09, 30.44], [-12.3, 4.89, 28.21], [-15.06, 3.93, 28.29], [-13.68, 2.97, 25.78], [-13.68, 0.09, 25.78], [-12.26, 4.87, 23.36], [-15.05, 3.96, 23.33], [-13.68, 2.97, 20.92], [-13.66, 0.09, 21.18], [-2.65, 1.06, 30.72], [-2.66, 3.93, 30.44], [-1.28, 2.97, 28.21], [-4.03, 2.01, 28.29], [-2.65, 1.05, 25.78], [-2.65, 3.93, 25.78], [-1.26, 2.98, 23.3], [-4.02, 2.02, 23.28], [-2.62, 1.12, 20.79], [-2.71, 4.01, 21.03], [-16.43, 4.9, 30.72], [-16.44, 2.01, 30.44], [-15.05, 1.05, 28.21], [-1.28, 0.09, 28.29], [-16.43, 4.89, 25.78], [-16.43, 2.01, 25.78], [-15.08, 1.08, 23.38], [-1.28, 0.11, 23.28], [-16.36, 4.96, 20.89], [-16.45, 2.09, 20.71], [-5.41, 2.98, 30.72], [-5.41, 0.09, 30.44], [-4.03, 4.89, 28.21], [-6.79, 3.93, 28.29], [-5.41, 2.97, 25.78], [-5.41, 0.09, 25.78], [-4.03, 4.91, 23.35], [-6.79, 3.91, 23.32], [-5.45, 2.95, 20.84], [-5.42, 0.08, 21.02], [-8.16, 4.9, 30.72], [-8.17, 2.01, 30.44], [-6.79, 1.05, 28.21], [-9.54, 0.09, 28.29], [-8.16, 4.89, 25.78], [-8.16, 2.01, 25.78], [-6.78, 1.04, 23.38], [-9.54, 0.08, 23.3], [-8.19, 4.85, 20.9], [-8.12, 1.94, 21.04]], "relaxed_positions_A": [[-13.23, 3.93, 7.68], [-11.57, 2.95, 10.38], [-11.57, 4.85, 13.01], [-13.24, 4.05, 15.68], [-15.14, 3.29, 18.25], [-11.57, 1.05, 7.68], [-9.92, 0.06, 10.38], [-9.92, 1.97, 13.01], [-11.74, 1.09, 15.78], [-13.65, 0.32, 18.66], [-9.92, 3.93, 7.68], [-8.27, 2.95, 10.38], [-8.27, 4.85, 13.01], [-9.83, 3.87, 15.65], [-11.98, 3.1, 18.36], [-8.27, 1.05, 7.68], [-6.61, 0.06, 10.38], [-6.61, 1.97, 13.01], [-8.37, 1.08, 15.74], [-10.03, 5.61, 18.18], [-6.61, 3.93, 7.68], [-4.96, 2.95, 10.38], [-4.96, 4.85, 13.01], [-6.72, 3.85, 16.87], [-9.06, 2.8, 18.76], [-4.96, 1.05, 7.68], [-3.31, 0.06, 10.38], [-3.31, 1.97, 13.01], [-5.36, 0.73, 15.59], [-6.83, 0.8, 18.76], [-3.31, 3.93, 7.68], [-1.65, 2.95, 10.38], [-1.65, 4.85, 13.01], [-3.3, 4.14, 15.75], [-4.11, 2.05, 17.92], [-1.65, 1.05, 7.68], [-16.53, 0.06, 10.38], [0.0, 1.97, 13.01], [-1.86, 1.22, 15.69], [-4.2, 4.93, 18.8], [0.0, 3.93, 7.68], [-14.88, 2.95, 10.38], [-14.88, 4.85, 13.01], [-0.12, 3.98, 15.67], [-1.53, 3.48, 18.75], [-14.88, 1.05, 7.68], [-13.23, 0.06, 10.38], [-13.23, 1.97, 13.01], [-14.98, 1.07, 15.79], [-0.38, 0.66, 18.28], [-10.93, 1.06, 30.75], [-10.94, 3.93, 30.47], [-9.56, 2.98, 28.23], [-12.31, 2.02, 28.32], [-10.93, 1.05, 25.8], [-10.93, 3.94, 25.8], [-9.57, 2.94, 23.4], [-12.3, 2.0, 23.39], [-10.99, 1.01, 20.93], [-10.9, 3.89, 20.97], [-13.69, 2.98, 30.75], [-13.69, 0.09, 30.47], [-12.31, 4.9, 28.23], [-15.07, 3.94, 28.32], [-13.69, 2.98, 25.8], [-13.69, 0.09, 25.8], [-12.28, 4.87, 23.44], [-15.07, 3.96, 23.4], [-13.69, 2.97, 21.03], [-13.68, 0.09, 21.29], [-2.67, 1.06, 30.75], [-2.67, 3.93, 30.47], [-1.29, 2.98, 28.23], [-4.04, 2.02, 28.32], [-2.66, 1.05, 25.8], [-2.66, 3.94, 25.8], [-1.29, 3.0, 23.36], [-4.04, 2.02, 23.35], [-2.65, 1.1, 20.89], [-2.76, 4.0, 21.1], [-16.44, 4.9, 30.75], [-16.45, 2.01, 30.47], [-15.07, 1.05, 28.23], [-1.29, 0.09, 28.32], [-16.44, 4.9, 25.8], [-16.44, 2.02, 25.8], [-15.09, 1.09, 23.44], [-1.3, 0.12, 23.34], [-16.36, 4.98, 21.0], [-16.48, 2.1, 20.9], [-5.42, 2.98, 30.75], [-5.42, 0.09, 30.47], [-4.04, 4.9, 28.23], [-6.8, 3.94, 28.32], [-5.42, 2.98, 25.8], [-5.42, 0.09, 25.8], [-4.04, 4.91, 23.42], [-6.8, 3.92, 23.39], [-5.47, 2.94, 20.96], [-5.45, 0.07, 21.1], [-8.18, 4.9, 30.75], [-8.18, 2.01, 30.47], [-6.8, 1.05, 28.23], [-9.56, 0.09, 28.32], [-8.18, 4.9, 25.8], [-8.18, 2.02, 25.8], [-6.79, 1.04, 23.45], [-9.56, 0.07, 23.36], [-8.2, 4.87, 21.03], [-8.12, 1.94, 21.12]], "largest_force_eV_per_A": 0.028}, "notes_on_the_results": {"known_limit": "Where our DFT code holds a lanthanide's 4f shell in the core, it uses pslibrary's PAW files with an added f projector. That projector was set by agreement with VASP, so a repeat in VASP isn't wholly independent. ", "warnings": ["The joined cell has rearranged, moving an atom of In in In by 1.3 Å, and another search could end elsewhere.", "The calculated cell of In differs in shape from its measured one by over 5%, so the fit and the strains may not be the real crystal's."]}, "run_times": ["structure search with the learned potential PET-MAD and D3 (110 atoms): 128 s on 16 vCPUs (AMD EPYC).", "r²SCAN+rVV10 relaxation of a slab in our DFT code, 3 runs (50 to 110 atoms): 110 to 706 s each on 16 vCPUs (Intel Xeon).", "r²SCAN+rVV10 single point of a slab in our DFT code, 3 runs (50 to 110 atoms): 66 to 414 s each on 16 vCPUs (Intel Xeon)."]}